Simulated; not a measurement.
{"formula": "AlPSe", "space_group": "C2/m", "property": "orbital make-up of the electronic states", "method": {"name": "r²SCAN+rVV10, with Löwdin's projections of the states", "program": "our DFT code", "known_error": "In our tests on 61 crystals, our DFT code and VASP agreed within 0.05 eV on a centre and 1 point on a share nine times in ten, but another choice of orbitals often changes a share by 10 to 60% of itself, and typically moves a centre by 0.1 eV, or by 0.3 for an early metal's d and 0.7 for a metal's p."}, "notes": ["Our DFT code projects the states on free atoms' orbitals, made orthogonal by Löwdin's method, and our own script averages over energy, so counts and shares are approximate.", "A shell's centre is the mean energy of the middle 80% of its filled states, over all its element's atoms, and its marks are the means around their 10% and 90% points. Its count includes its share of the bonds, so a formally empty shell has one too.", "Energies are from the valence-band top, and states are counted down to −17 eV. A shell may have gaps between its marks, so its centre is a mean and needn't be a level. Weight in a distant band can pull a mark far out, and the centre too.", "The shares of the highest filled and the lowest empty state are means over any states that are degenerate with them. Those within 0.3 eV can differ, since a flatter band nearby can outweigh that state.", "The rest of the states lies in shells that aren't named, such as most elements' outer s, or in no orbital, as between the atoms.", "These states are calculated without spin–orbit coupling, which would split Se 4p."], "caution": "The crystal's structure or ground state is in some doubt; see the notes after the results.", "values": {"filled_shells": {"Al 3p": {"electrons_per_atom": 1.7, "centre_eV": null, "lower_mark_eV": null, "upper_mark_eV": -2.3}, "P 3p": {"electrons_per_atom": 3.5, "centre_eV": -3.24, "lower_mark_eV": null, "upper_mark_eV": -0.9}, "Se 4p": {"electrons_per_atom": 4.5, "centre_eV": -3.61, "lower_mark_eV": -6.1, "upper_mark_eV": -2.0}}, "shares_within_0.3_eV_of_the_valence_band_top_percent": {"P 3p": 66, "Se 4p": 11, "Al 3p": 5, "the rest": 18}, "shares_within_0.3_eV_of_the_conduction_band_bottom_percent": {"P 3p": 61, "Al 3p": 2, "Se 4p": 2, "the rest": 35}, "shares_of_the_highest_filled_state_percent": {"P 3p": 64, "Se 4p": 11, "Al 3p": 7, "the rest": 18}, "shares_of_the_lowest_empty_state_percent": {"P 3p": 59, "Al 3p": 3, "the rest": 37}}, "structure": {"cell": {"a": 12.816, "b": 3.6, "c": 6.91, "beta": 116.73}, "sites": [["Al", "4i", 0.1963, 0, 0.1158], ["P", "4i", 0.1844, 0, 0.442], ["Se", "4i", 0.3935, 0, 0.1376]], "relaxed_in": "r²SCAN+rVV10", "starting_structure": "a calculated one from the Alexandria database"}, "ground_state": {"method": "r²SCAN+rVV10", "program": "our DFT code", "energy_above_hull_meV_per_atom": 131, "magnetic_order": "none"}, "notes_on_the_results": {"notes": ["Part of Al 3p lies far down, among the s bands, which pull its lower mark down to −14.0 eV, and can pull its centre too, which comes out at −6.71 eV, so neither is given as a value.", "Part of P 3p lies far down, among the s bands, which pull its lower mark down to −7.8 eV, so that isn't given as a value.", "The remaining notes are on the crystal's structure and ground state.", "At its size, the gap in r²SCAN+rVV10 is typically 20 to 40% too narrow, by our tests, and can be under half the real one."]}, "run_times": {"this_property": ["Our DFT code, r²SCAN+rVV10 single point with density of states (6 atoms, 405 k-points, 2,304-point k-mesh for the density of states): 21 s on 16 vCPUs (AMD EPYC)."]}}